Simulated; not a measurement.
{"formula": "LiNiAsO4", "space_group": "Pnma", "property": "altermagnetism and spin splitting", "method": {"name": "r²SCAN+U (U = 2.4 eV on Ni)", "program": "dft", "known_error": "Its classing of a given order agreed with a second analysis for all 137 antiferromagnets in our tests, so it is as sure as the calculated order and structure."}, "notes": ["In the calculated order, spins are opposed in all of the Ni–Ni pairs at 3.85 Å and in none at 4.86 Å. The real crystal's pattern can be another.", "The remaining notes are on the crystal's structure and ground state.", "In our tests on oxides of divalent Mn or Ni, the gap in r²SCAN with a U was mostly too narrow, by up to 1.8 eV.", "r²SCAN+U can choose the wrong magnetic order, or give one to a crystal that really has none."], "structure": {"cell": {"a": 10.294, "b": 5.909, "c": 4.861}, "sites": [["Li", "4a", 0, 0, 0], ["Ni", "4c", 0.2283, 0.25, 0.4926], ["As", "4c", 0.4065, 0.25, 0.9336], ["O", "4c", 0.0574, 0.25, 0.7058], ["O", "4c", 0.4043, 0.25, 0.2781], ["O", "8d", 0.1691, 0.5284, 0.273]], "relaxed_in": "r²SCAN+U (U = 2.4 eV on Ni)", "starting_structure": "a calculated one from the Materials Project"}, "values": {"is_altermagnet": false, "largest_spin_moment_within_a_sphere_μB": 1.72, "best_other_order_less_best_altermagnet_meV_per_magnetic_atom": -3.9}, "ground_state": {"method": "r²SCAN+U", "program": "dft", "energy_above_hull_meV_per_atom": 5, "magnetic_order": "antiferromagnetic"}, "notes_on_the_results": {"notes": ["It isn't an altermagnet, since an inversion takes one spin's atoms to the other's, which makes the two spins' bands the same at every k-point. Of the orders that were searched, the best altermagnet lies 3.9 meV per Ni higher. That compares the best order of each sort on the structure and k-points of the search's rougher runs, and so leaves out what each gains by relaxing."]}}